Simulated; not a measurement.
{"formula": "La2NTe", "space_group": "P4/nmm", "property": "relaxed structure and formation energy", "method": {"name": "r²SCAN+rVV10", "program": "dft", "known_error": "On compounds with a large volume per atom in our tests, it missed measured formation enthalpies by 0.06 eV per atom and volumes by 1.7% on average. Its competing phases and elements may have used one too. Put on one zero, their energies agreed within 0.13 meV per atom in nine of ten, but about one magnetic run in fifty ended in another state."}, "notes": ["A learned potential took the relaxation's first steps, and DFT finished it. No distortion of lower symmetry was looked for, except any that an order of spins or orbitals brings, so the crystal may be unstable against one.", "The values with spin–orbit coupling rest on a further run, with no atom moved. All the others leave it out.", "The hull is built from a list of measured and predicted phases of these elements, in the same method. Most of those were relaxed by a learned potential and then loosely by DFT, which in a few left the potential's cell as it was.", "The states at the Fermi level are averaged over about 0.1 eV.", "A label such as La1 counts that element's sites, in the structure's order.", "The formation energy is relative to double hcp La, N₂ molecules and trigonal Te."], "values": {"formation_energy_eV_per_atom": -1.756, "energy_above_hull_meV_per_atom": 0, "cohesive_energy_eV_per_atom": 5.7, "band_gap_eV": 0.0, "states_at_fermi_level_per_eV_per_atom": 0.45, "unenhanced_sommerfeld_coefficient_mJ_per_K2_per_mol_of_atoms": 1.07, "density_g_per_cm3": 6.61, "volume_Å3_per_atom": 26.32, "magnetic_order": "none", "formation_energy_with_spin_orbit_eV_per_atom": -1.753, "band_gap_with_spin_orbit_eV": 0.0, "states_at_fermi_level_with_spin_orbit_per_eV_per_atom": 0.45, "dimensions_of_bonding": 3, "is_polar": false, "nearest_neighbours_Å": {"La–N": 2.26, "La–Te": 3.36}, "neighbours": {"La1": "4 N at 2.52 Å, 8 La (4 at 3.34 and 4 at 3.93 Å) and 4 Te at 3.69 Å [LaN₄Te₄ triangular dodecahedron]", "La2": "1 N at 2.26 Å, 5 Te (4 at 3.36 and 1 at 3.44 Å) and 4 La at 3.93 Å [LaNTe₅ octahedron, uneven bonds, angles 85 to 95°]", "N": "5 La (1 at 2.26 and 4 at 2.52 Å)", "Te": "9 La (4 at 3.36, 1 at 3.44 and 4 at 3.69 Å)"}, "lowest_mixture_of_other_formulas": [{"formula": "La6N5", "space_group": "C2/m", "share_of_atoms": 0.393, "formation_energy_eV_per_atom": -1.466, "structure_is_from": "Alexandria"}, {"formula": "La4N2Te3", "space_group": "Pnma", "share_of_atoms": 0.321, "formation_energy_eV_per_atom": -1.927, "structure_is_from": "the Materials Project"}, {"formula": "LaTe", "space_group": "Fm-3m", "share_of_atoms": 0.286, "formation_energy_eV_per_atom": -1.842, "structure_is_from": "the Materials Project"}], "energy_above_that_mixture_meV_per_atom": -34}, "structure": {"origin_choice": 2, "cell": {"a": 4.729, "c": 9.417}, "sites": [["La", "2a", 0.75, 0.25, 0], ["La", "2c", 0.25, 0.25, 0.3331], ["N", "2c", 0.25, 0.25, 0.0933], ["Te", "2c", 0.25, 0.25, 0.6986]], "relaxed_in": "r²SCAN+rVV10", "before_relaxation": {"source": "a guess, made by putting other elements into another crystal's structure, and relaxing or resizing it with learned potentials", "space_group": "P4/nmm", "origin_choice": 2, "cell": {"a": 4.739, "c": 9.287}, "sites": [["La", "2a", 0.75, 0.25, 0], ["La", "2c", 0.25, 0.25, 0.3396], ["N", "2c", 0.25, 0.25, 0.0955], ["Te", "2c", 0.25, 0.25, 0.7037]]}}, "notes_on_the_results": {"notes": ["Through its 4 N and 4 Te, La1 shares faces with 8 La, edges with 4 La, and corners with 12 La. Through its 1 N and 5 Te, La2 shares faces with 4 La, edges with 8 La, and corners with 16 La (La–Te–La 121 to 170°).", "Learned potentials relaxed some other structures of this formula and put them higher, and DFT didn't calculate them. The nearest is in space group Cccm, and is estimated to lie about 60 meV per atom higher.", "The relaxed crystal is itself among the listed phases, one built by analogy with a form of La₂BiN.", "No lower state came from starting with parallel or opposed spins. The relaxation ended with a net 0.18 μB in its cell of 8 atoms, which counts as only a trace, so the final run had no spin."]}, "run_times": {"relaxation_and_ground_state": ["The learned potential PET-MAD, first guess at the structure, which DFT may not use (8 atoms): 12 s on 4 vCPUs (Intel Xeon).", "r²SCAN+rVV10 single point, 8 runs (8 atoms): from 10 s (144 k-points, light settings) to 34 s (144 k-points, spin-polarised, light settings) on 4 vCPUs (AMD EPYC), summing to 2.2 min.", "r²SCAN+rVV10 single point, 3 runs (16 atoms, 72 k-points, spin-polarised, light settings): 9 to 15 s each on 16 vCPUs (AMD EPYC), summing to 33 s.", "r²SCAN+rVV10 relaxation (8 atoms, 192 k-points, spin-polarised, 6 steps): 22 s on 16 vCPUs (AMD EPYC).", "r²SCAN+rVV10 single point with band energies (8 atoms, 216 k-points, bands at 121 k-points): 10 s on 16 vCPUs (AMD EPYC).", "r²SCAN+rVV10 single point with density of states (8 atoms, 108 k-points, 864-point k-mesh for the density of states): 9 s on 16 vCPUs (AMD EPYC).", "r²SCAN+rVV10+SOC single point with density of states (8 atoms, 108 k-points, 864-point k-mesh for the density of states): 26 s on 16 vCPUs (AMD EPYC).", "Together these used 36 vCPU-minutes."]}}